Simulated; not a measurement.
{"formula": "Cr2VO6", "space_group": "P4_2/mnm", "property": "relaxed structure and formation energy", "method": {"name": "r²SCAN+U (U = 1 eV on Cr and 1 eV on V)", "program": "dft", "known_error": "On oxides and halides with a U in our tests, it missed measured formation enthalpies by 0.03 eV per atom and volumes by 1% on average. Its competing phases and elements may have used any of our builds. Put on one zero, their energies agreed within 0.13 meV per atom in nine of ten, but about one magnetic run in fifty ended in another state."}, "notes": ["A learned potential took the relaxation's first steps, and DFT finished it. No distortion of lower symmetry was looked for, except any that an order of spins or orbitals brings, so the crystal may be unstable against one.", "The hull is built from a list of measured and predicted phases of these elements, in the same method. Most of those were relaxed by a learned potential and then loosely by DFT, which in a few left the potential's cell as it was.", "The energies of the metals with a U, and of O₂, F₂ and Cl₂, each have a shift that is fitted to measured formation enthalpies.", "The states at the Fermi level are averaged over about 0.1 eV.", "A label such as O1 counts that element's sites, in the structure's order.", "The formation energy is relative to Cr's fitted energy, V's fitted energy and O₂'s fitted energy.", "Our list of phases has no other structure of this formula, so none was compared.", "The relaxed crystal is itself among the listed phases, one from the Materials Project.", "r²SCAN+U can choose the wrong magnetic order, or give one to a crystal that really has none."], "caution": "Some of these results are doubtful; see the notes after them.", "values": {"formation_energy_eV_per_atom": -2.231, "energy_above_hull_meV_per_atom": 39, "band_gap_eV": 0.0, "states_at_fermi_level_per_eV_per_atom": 0.16, "unenhanced_sommerfeld_coefficient_mJ_per_K2_per_mol_of_atoms": 0.38, "density_g_per_cm3": 4.81, "volume_Å3_per_atom": 9.63, "magnetic_order": "ferromagnetic", "kind_of_order_is_decided_in_this_method": true, "net_moment_μB_per_formula_unit": 5.0, "dimensions_of_bonding": 3, "is_polar": false, "nearest_neighbours_Å": {"V–O": 1.86, "Cr–O": 1.91}, "neighbours": {"Cr": "6 O (2 at 1.91, 2 at 1.93 and 2 at 1.94 Å) [CrO₆ octahedron, angles 79 to 100°]", "V": "6 O (4 at 1.86 and 2 at 1.91 Å) [VO₆ octahedron, angles 83 to 97°]", "O1": "2 Cr at 1.91 Å and 1 V at 1.91 Å", "O2": "1 V at 1.86 Å and 2 Cr at 1.93 and 1.94 Å"}, "shortest_distances_of_other_pairs_Å": {"Cr–Cr": 2.88, "Cr–V": 2.9}, "lowest_mixture_of_other_formulas": [{"formula": "CrVO4", "space_group": "Cmcm", "share_of_atoms": 0.667, "formation_energy_eV_per_atom": -2.367, "structure_is_from": "the Materials Project"}, {"formula": "CrO2", "space_group": "P4_2/mnm", "share_of_atoms": 0.333, "formation_energy_eV_per_atom": -2.077, "structure_is_from": "the Materials Project"}], "energy_above_that_mixture_meV_per_atom": 39}, "structure": {"cell": {"a": 4.471, "c": 8.674}, "sites": [["Cr", "4e", 0, 0, 0.334], ["V", "2a", 0, 0, 0], ["O", "4f", 0.3019, 0.3019, 0], ["O", "8j", 0.3046, 0.3046, 0.3392]], "relaxed_in": "r²SCAN+U (U = 1 eV on Cr and 1 eV on V)", "before_relaxation": {"source": "a calculated one from the Materials Project", "space_group": "P4_2/mnm", "cell": {"a": 4.553, "c": 8.857}, "sites": [["Cr", "4e", 0, 0, 0.334], ["V", "2a", 0, 0, 0], ["O", "4f", 0.3002, 0.3002, 0], ["O", "8j", 0.3054, 0.3054, 0.3396]]}}, "notes_on_the_results": {"notes": ["Through its 6 O, Cr shares edges with 1 Cr and 1 V, and corners with 4 Cr (Cr–O–Cr 128°) and 4 V. Through its 6 O, V shares edges with 2 Cr, and corners with 8 Cr.", "Occupations of the d shells' natural orbitals, out of 1 for each spin, with U = 1 eV on Cr and 1 eV on V: Cr, majority 0.97, 0.90, 0.76, 0.37, 0.36 and minority 0.28, 0.27, 0.12 × 2, 0.09; V, majority 0.45, 0.41, 0.39, 0.38, 0.21 and minority 0.36, 0.33, 0.21, 0.20, 0.17.", "The electrons with a U may settle in several states, and this is the lowest that a search found in this cell.", "It has no gap, as the valence and conduction bands overlap, by at least 0.28 eV.", "The crystal comes out as a metal with its U, which suits insulators: a U favours moments, and an order of charges or orbitals that would open a gap can be missed."]}, "run_times": {"relaxation_and_ground_state": ["The learned potential PET-OMat, first guess at the structure, which DFT may not use (18 atoms): 9 s on 4 vCPUs (Intel Xeon).", "r²SCAN+U single point, 26 runs (18 atoms): from 9 s (100 k-points, light settings) to 48 s (75 k-points, spin-polarised) on 4 vCPUs (Intel Xeon), summing to 9.7 min.", "r²SCAN+U single point, 9 runs (spin-polarised): from 11 s (36 atoms, 64 k-points, light settings) to 64 s (36 atoms, 270 k-points) on 16 vCPUs, summing to 3.9 min.", "r²SCAN+U search for the lowest filling of the orbitals, 2 runs (18 atoms, 18 k-points, spin-polarised, light settings): 12 to 60 s each on 4 vCPUs (Intel Xeon).", "r²SCAN+U relaxation, 6 runs (spin-polarised): from 18 s (18 atoms, 216 k-points, 5 steps) to 96 s (36 atoms, 108 k-points, 10 steps) on 16 vCPUs, summing to 4.5 min.", "r²SCAN+U single point, 2 runs (18 atoms, 100 k-points, spin-polarised, light settings): 26 to 31 s each on 4 vCPUs (Intel Xeon).", "r²SCAN+U single point with band energies, 3 runs (18 atoms, 512 k-points, spin-polarised): from 20 s (bands at 23 k-points) to 31 s (bands at 414 k-points) on 16 vCPUs, summing to 80 s.", "Together these used 3.4 vCPU-hours."]}}